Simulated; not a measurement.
{"formula": "Y3Ru4Al12", "space_group": "P6_3/mmc", "property": "Bader charges", "method": {"name": "r²SCAN, with Bader's analysis of the density", "program": "our DFT code", "known_error": "In our tests on over 100 crystals, our DFT code's and VASP's mean charges of an element differed by 0.01 e in the median, and by about 0.3 e at most, in perchlorates, where our DFT code's match a calculation with all the electrons."}, "notes": ["Sites are numbered by element in the order of the structure's list, and are given only where an element's atoms differ by 0.05 e or more.", "A Bader charge is not an oxidation state: in a salt it's usually smaller, and in an alloy it also counts how the atoms share the space.", "Our own script averages the atoms' charges, and gives any maximum of the density on a bond between two like atoms of a non-metal or metalloid to those atoms.", "Electrons between the atoms, as in an electride, count as an atom's unless the density has a maximum there."], "caution": "The crystal's structure or ground state is in some doubt; see the notes after the results.", "structure": {"cell": {"a": 8.773, "c": 9.513}, "sites": [["Y", "6h", 0.1933, 0.3866, 0.25], ["Ru", "2a", 0, 0, 0], ["Ru", "6g", 0.5, 0, 0], ["Al", "2b", 0, 0, 0.25], ["Al", "4f", "1/3", "2/3", 0.0082], ["Al", "6h", 0.5611, 0.1222, 0.25], ["Al", "12k", 0.1624, 0.3248, 0.5766]], "relaxed_in": "r²SCAN", "starting_structure": "a calculated one from the Materials Cloud three-dimensional crystals database, as copied in the data set Massive Atomic Diversity"}, "values": {"mean_charges_e": {"Y": 1.54, "Ru": -4.56, "Al": 1.14}, "charges_of_unlike_sites_e": {"Ru1": -4.81, "Ru2": -4.48, "Al1": 1.08, "Al2": 1.32, "Al3": 0.81, "Al4": 1.25}, "mean_basin_volumes_Å3": {"Y": 15.7, "Ru": 35.8, "Al": 10.6}}, "ground_state": {"method": "r²SCAN", "program": "our DFT code", "energy_above_hull_meV_per_atom": 0, "magnetic_order": "ferromagnetic"}, "notes_on_the_results": {"notes": ["The remaining notes are on the crystal's structure and ground state.", "DFT often gives a metal weak moments that the real one lacks, so this one's may not be real."]}, "run_times": {"this_property": ["Our DFT code, r²SCAN single point with Bader charges (38 atoms, 6×6×6 k-mesh, spin-polarised): 91 s on 16 vCPUs (AMD EPYC)."]}}